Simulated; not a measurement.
{"formula": "BaAg2InTe4", "space_group": "I-42m", "property": "Bader charges", "method": {"name": "r²SCAN+rVV10, with Bader's analysis of the density", "program": "our DFT code", "known_error": "In our tests on over 100 crystals, our DFT code's and VASP's mean charges of an element differed by 0.01 e in the median, and by about 0.3 e at most, in perchlorates, where our DFT code's match a calculation with all the electrons."}, "notes": ["A Bader charge is not an oxidation state: in a salt it's usually smaller, and in an alloy it also counts how the atoms share the space.", "Our own script averages the atoms' charges, and gives any maximum of the density on a bond between two like atoms of a non-metal or metalloid to those atoms.", "Electrons between the atoms, as in an electride, count as an atom's unless the density has a maximum there.", "The values leave out spin–orbit coupling."], "structure": {"cell": {"a": 7.737, "c": 8.678}, "sites": [["Ag", "4d", 0, 0.5, 0.25], ["Ba", "2a", 0, 0, 0], ["In", "2b", 0, 0, 0.5], ["Te", "8i", 0.2095, 0.2095, 0.3146]], "relaxed_in": "r²SCAN+rVV10", "starting_structure": "a calculated one from the Alexandria database"}, "values": {"mean_charges_e": {"Ag": 0.19, "Ba": 1.43, "In": 0.8, "Te": -0.65}, "mean_basin_volumes_Å3": {"Ag": 25.4, "Ba": 28.1, "In": 22.3, "Te": 39.6}}, "ground_state": {"method": "r²SCAN+rVV10", "program": "our DFT code", "energy_above_hull_meV_per_atom": 55, "magnetic_order": "none"}, "run_times": {"this_property": ["Our DFT code, r²SCAN+rVV10 single point with Bader charges (8 atoms, 7×7×7 k-mesh): 23 s on 4 vCPUs (AMD EPYC)."]}}